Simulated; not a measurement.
{"property": "how strain changes a hop's barrier", "host": "bcc Nb", "formula": "Nb", "defect": "Ru on a site of Nb paired with a vacancy of Nb", "symbol": "Ru_Nb–v_Nb", "method": "Plane-wave PAW DFT, in a supercell of 128 sites with 4×4×4 k-points, Methfessel–Paxton smearing of 0.2 eV and the defect's own symmetry, at 0 K and without vibrations, dispersion or spin–orbit coupling. The starts are the lowest form and the highest saddle of the lowest path for long-range travel that a search with elastic bands had found in r²SCAN, without strain and with an older build. That path keeps the vacancy within 4.7 Å of the guest. PBEsol relaxed the atoms to 0.005 eV/Å without strain, and to 0.01 at each strain of the series. The saddle, to twice those forces, came from a minimum-mode search on 2×2×2 k-points that tested its curvature and order once but not its ends, and was mostly followed by relaxations across that mode and our own Newton steps along it. r²SCAN and RPBE each moved the atoms again, without strain. Each method has its own lattice and elastic constants, and its cutoff's middle is 390 eV in PBEsol, 450 eV in r²SCAN and 390 eV in RPBE. Each relaxed cell was searched for lower electronic states of that symmetry. A strained one starts from the unstrained structure and magnetic order, so another form may come lower under strain. Dipoles come from the stress less the perfect supercell's, averaged over the defect's own symmetry.", "known_error": "This kind missed its check against measurements. The main methods missed five measured migration volumes, all small and four of them in metals, by 93% of their mean size on average, and one in its sign. PBEsol came within 15% on average of ten activation volumes of diffusion in Cu, Ag, Au and Al, but those are mostly the vacancy's formation. Five interstitials' anisotropies at rest in bcc metals came within 4% on average, though four were measured only as one range. No compound or saddle's anisotropy was checked. The k-mesh suits the barrier and the migration volume, in which its error mostly cancels, but is coarse for each state's own relaxation volume and dipole. ", "definitions": "Strain and stress are positive in tension. The conventional cell's a lies along x and its b in the plane of x and y, and tensors are listed as xx, yy, zz, yz, xz and xy. The elastic dipole is minus the formation energy's slope in the strain, with the atoms' chemical potentials fixed. The relaxation volume is that energy's slope in the pressure, where 1 Å³ is 6.24 meV/GPa. It's the crystal's change of volume at a fixed number of sites. An atom's listed neighbours are only its nearest, and may leave out bonds that are over about a tenth longer. So these volumes and the series leave out the new site that a vacancy's atom may take elsewhere, which its formation volume and enthalpy would include. The barrier is the saddle's energy over the lowest form's, which needn't lie beside it, and leaves out the defect's formation. The migration dipole is the saddle's less the mean over the lowest form's orientations, and a positive migration volume means that pressure raises the barrier. Under biaxial strain the crystal is a film on the named plane with a free face, and under uniaxial stress a bar along the named direction with free sides, both by linear elasticity. Slopes are for the printed orientation under each equivalent plane or direction. The series takes at each sign the one that lowers the energy most, as if the defect could turn, and does so for the form and the saddle separately, so it gives the easiest copy of this hop, which needn't be enough for long-range travel. The barrier's slopes hold only while a strain splits the lowest form's orientations by less than kT.", "notes": ["PBEsol's C44 for niobium is about half the measured one.", "In PBEsol and r²SCAN a first try at the saddle didn't finish, so its limits on the forces are 2.5 times the usual ones.", "The test that the saddle is of first order didn't settle."], "host_crystal": {"space_group": "Im-3m", "a_b_c_Å": {"PBEsol": [3.271, 3.271, 3.271], "r²SCAN": [3.303, 3.303, 3.303], "RPBE": [3.329, 3.329, 3.329]}, "volume_per_atom_Å3": {"PBEsol": 17.51, "r²SCAN": 18.02, "RPBE": 18.45}, "bulk_modulus_GPa": {"PBEsol": 182, "r²SCAN": 175, "RPBE": 163}, "elastic_constants_in_PBEsol_GPa": {"C11": 265, "C12": 141, "C44": 15}}, "lowest_form": {"structure_in_PBEsol": {"point_group_within_0.04_Å": "4mm", "in_words": "One Ru has 8 Nb at 2.76 Å, and lies on a site of Nb, which in the perfect crystal has 8 neighbours at a mean 2.83 Å. A site of Nb, which in the perfect crystal has 8 neighbours at a mean 2.83 Å, is empty, with 8 Nb at 2.71 Å from its middle.", "nearest_atoms_Å": ["Ru -1.66 0.00 0.00", "Nb 0.04 1.54 -1.54", "Nb 3.21 1.57 -1.57", "Nb 0.04 1.54 1.54", "Nb 3.21 1.57 1.57", "Nb 0.04 -1.54 -1.54", "Nb 0.04 -1.54 1.54", "Nb 3.21 -1.57 -1.57", "Nb 3.21 -1.57 1.57", "Nb -3.21 -1.61 -1.61", "Nb -3.21 -1.61 1.61", "Nb -3.21 1.61 -1.61", "Nb -3.21 1.61 1.61"]}, "Bader_charges_and_volumes_in_PBEsol": "Ru -1.36 e and 20.4 Å³", "elastic_dipole_eV": {"PBEsol": [-13.9, -15.0, -15.0, 0.0, 0.0, 0.0], "r²SCAN": [-13.8, -14.6, -14.6, 0.0, 0.0, 0.0], "RPBE": [-12.9, -13.8, -13.8, 0.0, 0.0, 0.0]}, "relaxation_volume_Å3": {"PBEsol": -12.8, "r²SCAN": -13.1, "RPBE": -13.3}}, "saddle": {"structure_in_PBEsol": {"point_group_within_0.04_Å": "3m", "in_words": "One Ru has 6 Nb at 2.73 to 2.74 Å, and lies 1.24 Å from a site of Nb, which in the perfect crystal has 8 neighbours at a mean 2.83 Å. A site of Nb, which in the perfect crystal has 8 neighbours at a mean 2.83 Å, is empty, with 1 Ru at 1.60 Å and 7 Nb at 2.56 to 2.82 Å from its middle.", "nearest_atoms_Å": ["Ru -0.46 -0.46 0.46", "Nb 1.94 1.94 -1.94", "Nb 1.97 -1.19 -1.97", "Nb 1.97 1.97 1.19", "Nb -1.19 1.97 -1.97", "Nb -2.88 0.43 -0.43", "Nb 0.43 0.43 2.88", "Nb 0.43 -2.88 -0.43", "Nb 2.09 -1.17 1.17", "Nb -1.17 2.09 1.17", "Nb -1.17 -1.17 -2.09"]}, "Bader_charges_and_volumes_in_PBEsol": "Ru -1.02 e and 22.5 Å³", "elastic_dipole_eV": {"PBEsol": [-13.7, -13.7, -13.7, 1.5, 1.5, -1.5], "r²SCAN": [-13.7, -13.7, -13.7, 1.9, 1.9, -1.9], "RPBE": [-12.1, -12.1, -12.1, 1.3, 1.3, -1.3]}, "relaxation_volume_Å3": {"PBEsol": -12.0, "r²SCAN": -12.6, "RPBE": -11.9}}, "hop": {"largest_moves_between_its_ends": "Ru by (1.8, 1.8, -1.8) Å", "barrier_eV": {"PBEsol": 1.63, "r²SCAN": 1.7, "RPBE": 1.53}, "migration_dipole_eV": {"PBEsol": [1.0, 1.0, 1.0, 1.5, 1.5, -1.5], "r²SCAN": [0.6, 0.6, 0.6, 1.9, 1.9, -1.9], "RPBE": [1.4, 1.4, 1.4, 1.3, 1.3, -1.3]}, "migration_volume_Å3": {"PBEsol": 0.8, "r²SCAN": 0.6, "RPBE": 1.3}, "slopes_of_the_barrier": {"meV_per_%_of_biaxial_strain": {"(1 1 0), (1 0 -1), (0 1 -1)": {"PBEsol": -44, "r²SCAN": -51, "RPBE": -39}, "(1 -1 0), (1 0 1), (0 1 1)": {"PBEsol": 34, "r²SCAN": 45, "RPBE": 25}}, "meV_per_%_of_strain_under_uniaxial_stress": {"[1 0 0], [0 1 0], [0 0 1]": {"PBEsol": -3, "r²SCAN": -2, "RPBE": -4}}}, "classical_rates_with_an_assumed_prefactor_of_1e13_per_s": {"at_400_°C": {"log10_of_hops_per_s": {"PBEsol": 0.8, "r²SCAN": 0.2, "RPBE": 1.5}, "factor_at_1_GPa_of_pressure": {"PBEsol": 0.91, "r²SCAN": 0.94, "RPBE": 0.87}, "range_of_the_methods_in_decades": 1.3}}}, "agreement_of_the_methods": "Each of the defect's volumes and slopes has 3 methods. Of the 5 that aren't close to zero, they agree on every sign, and their range is a median 24% of the largest size.", "series_in_PBEsol": {"hydrostatic_pressure": {"volume_change_%": [-1.5, 0.0, 1.5], "pressure_GPa": [2.82, 0.0, -2.65], "lowest_form": {"mean_distance_from_Ru_to_its_8_nearest_Nb_Å": [2.747, 2.76, 2.772], "mean_distance_from_an_empty_site_of_Nb_to_its_neighbours_Å": [2.689, 2.708, 2.727]}, "saddle": {"mean_distance_from_Ru_to_its_6_nearest_Nb_Å": [2.722, 2.736, 2.748], "mean_distance_from_an_empty_site_of_Nb_to_its_neighbours_Å": [2.579, 2.592, 2.607]}, "barrier_eV": [1.648, 1.633, 1.618]}, "biaxial_strain_on_(1 1 0)_unless_another_is_named": {"strain_%": [-2.0, -1.0, 0.0, 1.0, 2.0], "stress_GPa": [-2.98, -1.47, 0.0, 1.09, 1.8], "volume_change_per_unit_strain": 0.49, "lowest_form": {"plane": ["(1 1 0)", "(1 1 0)", null, "(0 1 -1)", "(0 1 -1)"], "mean_distance_from_Ru_to_its_8_nearest_Nb_Å": [2.752, 2.756, 2.76, 2.764, 2.768], "mean_distance_from_an_empty_site_of_Nb_to_its_neighbours_Å": [2.694, 2.701, 2.708, 2.714, 2.722]}, "saddle": {"plane": ["(1 -1 0)", "(1 -1 0)", null, "(1 1 0)", "(1 1 0)"], "mean_distance_from_Ru_to_its_6_nearest_Nb_Å": [2.741, 2.741, 2.736, 2.747, 2.751], "mean_distance_from_an_empty_site_of_Nb_to_its_neighbours_Å": [2.583, 2.588, 2.592, 2.598, 2.604]}, "barrier_eV": [1.548, 1.593, 1.633, 1.593, 1.558]}, "uniaxial_stress_along_[1 0 0]_unless_another_is_named": {"strain_%": [-1.0, 0.0, 1.0], "stress_GPa": [-1.64, 0.0, 1.69], "volume_change_per_unit_strain": 0.3, "lowest_form": {"direction": ["[0 1 0]", null, "[1 0 0]"], "mean_distance_from_Ru_to_its_8_nearest_Nb_Å": [2.757, 2.76, 2.762], "mean_distance_from_an_empty_site_of_Nb_to_its_neighbours_Å": [2.705, 2.708, 2.713]}, "saddle": {"mean_distance_from_Ru_to_its_6_nearest_Nb_Å": [2.734, 2.736, 2.739], "mean_distance_from_an_empty_site_of_Nb_to_its_neighbours_Å": [2.589, 2.592, 2.595]}, "barrier_eV": [1.63, 1.633, 1.629]}}, "run_times": ["PBEsol relaxation and search for lower states of the perfect supercell, in the DFT code (128 atoms): 72 s on 32 vCPUs (AMD EPYC).", "PBEsol relaxation and search for lower states, in the DFT code (127 atoms): 1,206 s on 32 vCPUs (Intel Xeon).", "PBEsol relaxations and searches for lower states under strain of the perfect supercell, in the DFT code, 6 runs (128 atoms): 153 to 750 s each on 32 vCPUs (AMD EPYC, AMD EPYC 9755, Intel Xeon).", "PBEsol relaxations and searches for lower states under strain, in the DFT code, 3 runs (127 atoms): 612 to 5,729 s each on 32 vCPUs (AMD EPYC, Intel Xeon).", "PBEsol saddle search, in the DFT code (127 atoms): 1,508 s on 32 vCPUs (Intel Xeon).", "PBEsol saddle search and search for lower states, in the DFT code, 2 runs (127 atoms): 1,584 to 3,206 s each on 32 vCPUs (AMD EPYC).", "PBEsol saddle searches and searches for lower states under strain, in the DFT code, 3 runs (127 atoms): 1,032 to 2,920 s each on 32 vCPUs (AMD EPYC, Intel Xeon).", "PBEsol saddle searches and searches for lower states under strain, in the DFT code, in which at least one calculation stopped for want of memory (127 atoms): 1,006 s on 32 vCPUs (Intel Xeon).", "r²SCAN relaxation and search for lower states of the perfect supercell, in the DFT code (128 atoms): 108 s on 32 vCPUs (Intel Xeon).", "r²SCAN relaxation and search for lower states, in the DFT code (127 atoms): 1,021 s on 32 vCPUs (AMD EPYC 9755).", "r²SCAN saddle search and search for lower states, in the DFT code, 2 runs (127 atoms): 1,267 to 10,670 s each on 32 vCPUs (AMD EPYC 9755).", "RPBE relaxation and search for lower states of the perfect supercell, in the DFT code (128 atoms): 79 s on 32 vCPUs (AMD EPYC).", "RPBE relaxation and search for lower states, in the DFT code (127 atoms): 524 s on 32 vCPUs (AMD EPYC).", "RPBE saddle search and search for lower states, in the DFT code (127 atoms): 804 s on 32 vCPUs (AMD EPYC 9755)."]}